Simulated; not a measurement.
{"formula": "(NH4)3P3O6N3H3·H2O", "space_group": "P2_1", "property": "orbital make-up of the electronic states", "method": {"name": "r²SCAN+rVV10, with Löwdin's projections of the states", "program": "our DFT code", "known_error": "In our tests on 61 crystals, our DFT code and VASP agreed within 0.05 eV on a centre and 1 point on a share nine times in ten, but another choice of orbitals often changes a share by 10 to 60% of itself, and typically moves a centre by 0.1 eV, or by 0.3 for an early metal's d and 0.7 for a metal's p."}, "notes": ["Our DFT code projects the states on free atoms' orbitals, made orthogonal by Löwdin's method, and our own script averages over energy, so counts and shares are approximate.", "A shell's centre is the mean energy of the middle 80% of its filled states, over all its element's atoms, and its marks are the means around their 10% and 90% points. Its count includes its share of the bonds, so a formally empty shell has one too.", "What a shell has below the lowest energy that is counted, as in the 2s bands of N, O and F, is left out, so its count can be short.", "Energies are from the valence-band top, and states are counted down to −12 eV. A shell may have gaps between its marks, so its centre is a mean and needn't be a level. Weight in a distant band can pull a mark far out, and the centre too.", "The shares of the highest filled and the lowest empty state are means over any states that are degenerate with them. Those within 0.3 eV can differ, since a flatter band nearby can outweigh that state.", "The remaining notes are on the crystal's structure and ground state.", "In a crystal of molecules, the gap in r²SCAN+rVV10 was typically 35 to 45% narrower than by G₀W₀ in our tests."], "caution": "Some of these results are doubtful; see the notes after them.", "structure": {"cell": {"a": 6.512, "b": 12.856, "c": 6.899, "beta": 103.13}, "sites": [["P", "2a", 0.019, -0.0056, 0.2151], ["P", "2a", 0.1107, 0.8593, 0.5804], ["P", "2a", 0.2557, 0.5, 0.5041], ["O", "2a", 0.0013, 0.258, 0.4866], ["O", "2a", 0.1179, 0.4278, 0.9438], ["O", "2a", 0.1596, 0.0713, 0.1413], ["O", "2a", 0.3108, 0.849, 0.7408], ["O", "2a", 0.3427, 0.5799, 0.3869], ["O", "2a", 0.4034, 0.4196, 0.6186], ["O", "2a", 0.4777, 0.7587, 0.1079], ["N", "2a", 0.0398, 0.7248, 0.1273], ["N", "2a", 0.0523, 0.4425, 0.3451], ["N", "2a", 0.1394, 0.5602, 0.6684], ["N", "2a", 0.1731, 0.9203, 0.3876], ["N", "2a", 0.3932, 0.2199, 0.395], ["N", "2a", 0.4799, 0.027, 0.9409], ["H", "2a", 0.0312, 0.2947, 0.9246], ["H", "2a", 0.0284, 0.163, 0.9595], ["H", "2a", 0.0241, 0.7183, 0.2728], ["H", "2a", 0.0679, 0.4368, 0.2005], ["H", "2a", 0.0798, 0.6319, 0.616], ["H", "2a", 0.1989, 0.7291, 0.1306], ["H", "2a", 0.3334, 0.9249, 0.3929], ["H", "2a", 0.3114, 0.1713, 0.285], ["H", "2a", 0.2836, 0.2547, 0.4603], ["H", "2a", 0.3742, 0.4966, 0.9928], ["H", "2a", 0.3862, 0.0372, 0.0413], ["H", "2a", 0.408, 0.973, 0.836], ["H", "2a", 0.425, 0.791, -0.0222], ["H", "2a", 0.462, 0.3156, 0.8026], ["H", "2a", 0.481, 0.2746, 0.3402], ["H", "2a", 0.4998, 0.5964, 0.1248], ["H", "2a", 0.4963, 0.1719, 0.4952]], "relaxed_in": "r²SCAN+rVV10", "starting_structure": "a measured one from the Crystallography Open Database"}, "values": {"filled_shells": {"P 3p": {"electrons_per_atom": 1.3, "centre_eV": -5.53, "lower_mark_eV": -8.6, "upper_mark_eV": -2.5}, "O 2p": {"electrons_per_atom": 5.0, "centre_eV": -2.6, "lower_mark_eV": -6.3, "upper_mark_eV": -0.9}, "N 2p": {"electrons_per_atom": 4.4, "centre_eV": -5.64, "lower_mark_eV": -8.2, "upper_mark_eV": -0.8}, "H 1s": {"electrons_per_atom": 0.4, "centre_eV": -7.15, "lower_mark_eV": -8.0, "upper_mark_eV": -5.6}}, "shares_within_0.3_eV_of_the_valence_band_top_percent": {"N 2p": 57, "O 2p": 40, "P 3p": 1, "the rest": 2}, "shares_within_0.3_eV_of_the_conduction_band_bottom_percent": {"H 1s": 46, "P 3p": 2, "O 2p": 2, "N 2p": 1, "the rest": 49}, "shares_of_the_highest_filled_state_percent": {"N 2p": 56, "O 2p": 42, "the rest": 2}, "shares_of_the_lowest_empty_state_percent": {"H 1s": 47, "P 3p": 2, "O 2p": 1, "the rest": 50}}, "ground_state": {"method": "r²SCAN+rVV10", "program": "our DFT code", "energy_above_hull_meV_per_atom": 14, "magnetic_order": "none"}, "notes_on_the_results": {"notes": ["The rest of the states lies in shells that aren't named, such as most elements' outer s, or in no orbital, as between the atoms. At the conduction-band bottom it is so large that the named shells are a poor description."]}, "run_times": {"this_property": ["Our DFT code, r²SCAN+rVV10 single point with density of states (66 atoms, 48 k-points, 405-point k-mesh for the density of states): 3.2 min on 16 vCPUs (AMD EPYC)."]}}